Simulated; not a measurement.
{"formula": "LaIn5", "space_group": "Immm", "property": "optical response and colour of a metal", "method": {"name": "r²SCAN", "program": "dft", "known_error": "In our tests on 21 metals, its reflectance near 633 nm missed the measured one by 4 percentage points in the median, but by 19 to 28 in copper, TiN and AuAl₂, and in an earlier test by 38 in VN."}, "notes": ["The spectrum is that of independent particles, without local fields or spin–orbit coupling. The free electrons' damping isn't calculated, but taken as 0.1 eV. The transitions between bands are smeared by 0.1 eV, and their lifetimes, which would smooth peaks and dips, are left out.", "A reflectance is a flat surface's at normal incidence, and the colour is that of its mirror reflection in daylight. They and ε are means over polarisations. The film is free-standing and has that mean ε, and the sunlight is AM1.5G. The sphere is far smaller than the wavelength, and a value for a range is a mean over photon energy.", "r²SCAN misplaces the f levels of La, so the transitions from or to them are unreliable.", "The lowest plasmon is taken as the first energy at which ε₁ rises through zero with an ε₂ under 2, or under 5 if that zero is sharp. The strongest peak of energy loss can lie far higher. Over 8 eV ε₁ often grazes zero, so the plasmon can be many eV wide, and another zero could have counted. Its energy hasn't been tested against measurement."], "structure": {"cell": {"a": 5.023, "b": 6.678, "c": 9.562}, "sites": [["La", "2a", 0, 0, 0], ["In", "2d", 0.5, 0, 0.5], ["In", "8l", 0, 0.2436, 0.3337]], "relaxed_in": "r²SCAN", "starting_structure": "a calculated one from the Alexandria database"}, "values": {"unscreened_plasma_energy_of_free_electrons_eV": 5.55, "least_unscreened_plasma_energy_over_polarisations_eV": 5.45, "polarisation_of_plasmon_and_onset": "none, as they are those of the mean ε", "lowest_plasmon_eV": 11.62, "interband_onset_eV": null, "reflectance_percent": {"450 nm": 73, "550 nm": 76, "633 nm": 76, "650 nm": 76}, "permittivity_at_633_nm": {"ε1": -23, "ε2": 28}, "interband_ε2": {"0.5 eV": 90, "0.75 eV": 78, "1 eV": 68, "1.25 eV": 54, "1.5 eV": 42, "2 eV": 26, "3 eV": 10, "5 eV": 4.2}, "plasmonic_quality_−ε1/ε2_at_633_nm": 0.84, "colour_CIELAB": {"L*": 90, "a*": 0, "b*": 2, "C*": 2}, "sunlight_absorbed_by_an_opaque_piece_percent": 25, "daylight_through_a_10_nm_film_percent": 16, "width_of_hyperbolic_range_eV": 0.0, "absorption_of_a_small_sphere_in_water_um2_per_um3": {"400 to 700 nm": 11, "700 to 1350 nm": 2.5}, "mean_interband_ε2_from_800_to_2500_nm": 65}, "ground_state": {"method": "r²SCAN", "program": "dft", "energy_above_hull_meV_per_atom": 18, "magnetic_order": "none"}, "notes_on_the_results": {"notes": ["The free electrons' plasma energy is 5.55 eV (5.7 along a, 5.5 along b and 5.5 along c). With the transitions between bands, the lowest plasmon lies at 11.62 eV, where the mean ε₁ rises through zero and ε₂, with the free electrons' part, is 0.20.", "The mean ε₂ of the transitions between bands is already over 1 at 0.3 eV, the lowest energy that is looked at, so no onset is given. A clear window, in which it stays under 1 just above the plasmon, is looked for only where the plasmon lies under 5 eV.", "At 633 nm, depending on the polarisation, it reflects 75% along a, 79% along b and 75% along c, a contrast of 4 points.", "The absorption of a small sphere of it in water has no strong, clear peak between 0.5 and 5 eV, but rises to 102 μm² per μm³ by 5 eV. The sphere's plasmon needs ε₁ near −3.5 and a small ε₂."]}, "run_times": {"this_property": ["r²SCAN single point with independent-particle optics (6 atoms, 540 k-points, 57 empty bands): 44 min on 4 vCPUs (AMD EPYC)."]}}